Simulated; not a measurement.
{"formula": "SrZnSb2", "space_group": "I4/mmm", "property": "Mössbauer parameters", "of": {"nucleus": "121Sb"}, "method": {"name": "r²SCAN+rVV10", "program": "dft", "known_error": "In our tests its isomer shifts missed 16 measured ones by 0.5 mm/s on average, and its quadrupole couplings missed 83 measured ones of various elements, three of them Sb's, by 10% in the median."}, "notes": ["The parameters are for atoms at rest. Velocities are for the γ ray of 37.13 keV. The coupling is eQVzz, for the ground level's tabulated quadrupole moment Q of −543 mb (Stone, IAEA, INDC(NDS)-0833, 2021). A site's number counts its element's sites in the structure's order.", "The isomer shift is against InSb, from the density at the nucleus by a straight line that is fitted to the measured shifts of 16 sites. In our tests that line put InSb itself at +0.47 mm/s, and not at zero. How well it ranks similar crystals hasn't been tested.", "Spin–orbit coupling is left out, which can move the gradients at and beside Sb. In our tests it moved some heavy elements' by next to nothing, and Bi's in Bi₂Se₃ by over half."], "values": {"sites": {"Sb1": {"isomer_shift_mm_per_s": -1.26, "quadrupole_coupling_mm_per_s": 20.61, "Vzz_1e21_V_per_m2": -47.0, "asymmetry": 0.19, "Vzz_axis": "along c"}, "Sb2": {"isomer_shift_mm_per_s": 0.77, "quadrupole_coupling_mm_per_s": null}}, "mean_isomer_shift_mm_per_s": -0.25}, "structure": {"cell": {"a": 4.376, "c": 22.917}, "sites": [["Sr", "4e", 0, 0, 0.1151], ["Zn", "4d", 0, 0.5, 0.25], ["Sb", "4c", 0, 0.5, 0], ["Sb", "4e", 0, 0, 0.3223]], "relaxed_in": "r²SCAN+rVV10", "starting_structure": "a calculated one from the Alexandria database"}, "ground_state": {"method": "r²SCAN+rVV10", "program": "dft", "energy_above_hull_meV_per_atom": 5, "magnetic_order": "none"}, "notes_on_the_results": {"notes": ["At Sb2 the calculation gives a quadrupole coupling eQVzz of 0.00 mm/s, from Vzz = −0.008 along c and η = 0 (a coarser mesh of k-points changes it by 0.03 mm/s), with Vzz in 10²¹ V/m². The mesh changes the quadrupole coupling by more than its size, so it isn't given as a value.", "By Löwdin's projections, Sb1's valence shell holds 1.63 s and 3.43 p electrons, of which the p orbital along the axis of Vzz holds 1.47 electrons, and the two across it 0.98 each on average; Sb2's valence shell holds 1.62 s and 4.29 p electrons, of which the p orbital along the axis of Vzz holds 1.45 electrons, and the two across it 1.42 each on average. These counts move charge from anions to cations, so they compare only between sites with like neighbours, and to about 0.03 electron. In our tests such counts followed large changes of a gradient, but not always those of about 10%. In a few test crystals an s electron was worth about −19 mm/s of shift, and a p electron +1.", "The remaining notes are on the crystal's structure and ground state.", "The crystal lies 5 meV per atom above another structure of this formula, a measured one (COD 7221192) in space group Pnma."]}, "run_times": {"this_property": ["r²SCAN+rVV10 single point with electric field gradients, 2 runs (8 atoms): 6 s (1,125 k-points) and 17 s (2,048 k-points) on 16 vCPUs.", "r²SCAN+rVV10 single point (8 atoms, 512 k-points): 40 s on 4 vCPUs (Intel Xeon).", "Together these used 8.8 vCPU-minutes."]}}